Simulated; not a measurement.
{"formula": "Sr3SnCl8", "space_group": "I4/mmm", "property": "electric field gradients and quadrupole couplings", "method": {"name": "r²SCAN+rVV10", "program": "dft", "known_error": "In our tests on 74 crystals, 83 quadrupole couplings of various elements lay typically 10% from the measured ones, and within 25% four times in five, though small ones can be far off."}, "notes": ["The gradients are for atoms at rest. Vzz is the tensor's principal value of largest size. A coupling is the size of eQVzz/h, for the isotope's tabulated quadrupole moment Q (Stone, IAEA, INDC(NDS)-0833, 2021). A site's number counts its element's sites in the structure's order.", "Spin–orbit coupling is left out, which can move the gradients at and beside Sn. In our tests it moved some heavy elements' by next to nothing, and Bi's in Bi₂Se₃ by over half.", "The remaining notes are on the crystal's structure and ground state.", "The gap of a halide in r²SCAN+rVV10 is typically 25 to 35% too narrow, by our tests.", "With spin–orbit coupling a gap in r²SCAN+rVV10 is usually too narrow, so it needn't be nearer the real one than the gap without."], "structure": {"cell": {"a": 6.927, "c": 13.853}, "sites": [["Sr", "2a", 0, 0, 0], ["Sr", "4d", 0, 0.5, 0.25], ["Sn", "2b", 0, 0, 0.5], ["Cl", "16m", 0.2487, 0.2487, 0.3756]], "relaxed_in": "r²SCAN+rVV10", "starting_structure": "a calculated one, made by putting other elements into a structure from the Materials Project or the Crystallography Open Database and relaxing it with the learned potential PET-OMat"}, "values": {"sites": {"Sr1": {"Vzz_1e21_V_per_m2": 0.38, "asymmetry": 0.0, "isotope": "87Sr", "quadrupole_coupling_size_MHz": 2.77, "highest_NQR_line_MHz": 0.462}, "Sr2": {"Vzz_1e21_V_per_m2": -0.189, "asymmetry": 0.0, "isotope": "87Sr", "quadrupole_coupling_size_MHz": 1.39, "highest_NQR_line_MHz": 0.232}, "Sn": {"Vzz_1e21_V_per_m2": 0.062, "asymmetry": 0.0}, "Cl": {"Vzz_1e21_V_per_m2": 2.54, "asymmetry": 0.03, "Vzz_axis": "towards a neighbouring Sn", "isotope": "35Cl", "quadrupole_coupling_size_MHz": 5.01, "highest_NQR_line_MHz": 2.51}}}, "ground_state": {"method": "r²SCAN+rVV10", "program": "dft", "energy_above_hull_meV_per_atom": 25, "magnetic_order": "none"}, "notes_on_the_results": {"notes": ["Among the atoms of Cl, Vzz lies along 4 different directions.", "By Löwdin's projections, Cl's p orbital along the axis of Vzz holds 1.79 electrons, and the two across it 1.85 each on average. These counts move charge from anions to cations, so they compare only between sites with like neighbours, and to about 0.03 electron. In our tests an imbalance of under 0.2 electron followed the gradient poorly."]}, "run_times": {"this_property": ["r²SCAN+rVV10 single point with electric field gradients (12 atoms, 147 k-points): 28 s on 4 vCPUs (Intel Xeon).", "r²SCAN+rVV10 single point (12 atoms, 147 k-points): 35 s on 4 vCPUs (Intel Xeon).", "Together these used 4.2 vCPU-minutes."]}}